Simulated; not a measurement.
{"formula": "CaBiO3", "space_group": "C2/m", "property": "effective masses", "method": {"name": "r²SCAN without spin–orbit coupling or phonons, as the bare bands' conductivity masses, averaged over each edge's carriers at 300 K", "program": "The DFT code and BoltzTraP2 26.3.1", "known_error": "In our tests against HSE06 with spin–orbit coupling, r²SCAN's mean masses were 8% off for the electrons of 12 semiconductors and 13% off for the holes of nine, which were mostly too light."}, "notes": ["A carrier's mass is the harmonic mean over directions.", "The distance to the next band is the least at one k-point, among the states within 0.1 eV of the edge.", "Spin–orbit coupling on its heavy atoms can change the masses markedly.", "Coordinates of k are in the reciprocal axes of the conventional cell."], "values": {"electron_mass_mₑ": 0.45, "electron_masses_by_direction_mₑ": {"at 3° from the normal to the ab plane": 0.27, "along b": 0.56, "at 3° from a": 0.84}, "electron_density_of_states_mass_mₑ": 0.49, "effective_density_of_conduction_states_at_300_K_per_cm3": 8.7e+18, "conduction_bottom_at": "zone-boundary point k = (0, 0, 0.5)", "distance_to_the_next_conduction_band_eV": 3.4, "hole_mass_mₑ": 1.1, "hole_masses_by_direction_mₑ": {"along b": 0.66, "at 12° from c": 0.99, "at 12° from the normal to the bc plane": 3.4}, "hole_density_of_states_mass_mₑ": 2.0, "effective_density_of_valence_states_at_300_K_per_cm3": 7.3e+19, "valence_top_at": "near k = (0.01, 0.46, −0.49)", "distance_to_the_next_valence_band_eV": 1.44}, "structure": {"cell": {"a": 10.155, "b": 5.992, "c": 5.847, "beta": 123.99}, "sites": [["Ca", "4i", 0.2483, 0, 0.7111], ["Bi", "2a", 0, 0, 0], ["Bi", "2d", 0, 0.5, 0.5], ["O", "4i", 0.2677, 0, 0.1259], ["O", "8j", 0.0807, 0.2572, 0.3452]], "relaxed_in": "r²SCAN", "starting_structure": "a calculated one from the Alexandria database"}, "ground_state": {"method": "r²SCAN", "program": "dft", "energy_above_hull_meV_per_atom": 61, "magnetic_order": "none"}, "notes_on_the_results": {"notes": ["The remaining notes are on the crystal's structure and ground state.", "The crystal lies 61 meV per atom above another structure of this formula, one from OQMD in space group R3.", "At its size, the gap in r²SCAN is typically 20 to 40% too narrow, by our tests, and can be under half the real one."]}, "run_times": {"this_property": ["r²SCAN single point with band energies, 2 runs (10 atoms, 144 k-points): 10 s (bands at 1 k-point) and 15 s (bands at 100 k-points) on 4 vCPUs (AMD EPYC).", "r²SCAN single point with band energies, 4 runs (10 atoms, 144 k-points): from 9 s (bands at 320 k-points) to 12 s (bands at 281 k-points) on 16 vCPUs (AMD EPYC), summing to 42 s.", "BoltzTraP2, band interpolation and Boltzmann transport (10 atoms, 2 bands, 600 irreducible k-points): 7 s on 4 vCPUs (AMD EPYC).", "Together these used 13 vCPU-minutes."]}}